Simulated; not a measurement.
{"formula": "K2Sn2S3", "space_group": "I2_13", "property": "refractive index and optical absorption", "method": {"name": "r²SCAN+rVV10 by independent particles, moved to HSE06's gap, without excitons, local fields, phonons or spin–orbit coupling", "program": "dft", "known_error": "In our tests on 54 crystals with direct gaps over 1.2 eV, it missed the refractive index measured below the gap by 3% on average, while Abbe numbers were about a quarter too high, and absorption near the edge was often only half the measured."}, "notes": ["The onsets share the error of HSE06's gap. In our tests on 150 semiconductors to which it gave 1 to 4 eV, HSE06 missed the measured gap by 0.3 eV on average, and was up to about 1 eV too narrow in ionic ones.", "Coordinates of k are in the reciprocal axes of the conventional cell.", "The remaining notes are on the crystal's structure and ground state.", "The gap in r²SCAN+rVV10 is typically 20 to 30% too narrow, by our tests.", "With spin–orbit coupling a gap in r²SCAN+rVV10 is usually too narrow, so it needn't be nearer the real one than the gap without."], "caution": "Some of these results are doubtful; see the notes after them.", "structure": {"cell": {"a": 9.565}, "sites": [["K", "8a", 0.0366, 0.0366, 0.0366], ["Sn", "8a", 0.2628, 0.2628, 0.2628], ["S", "12b", 0.3142, 0, 0.25]], "relaxed_in": "r²SCAN+rVV10", "starting_structure": "a calculated one, made by putting other elements into a structure from the Materials Project or the Crystallography Open Database and relaxing it with the learned potential PET-OMat"}, "values": {"refractive_index_at_long_wavelengths": 2.48, "electronic_permittivity": 6.17, "refractive_index_at_589_nm": 2.91, "abbe_number": null, "onset_of_direct_absorption_at_1_per_μm_eV": 1.61, "onset_above_band_gap_eV": 0.07, "onset_of_direct_absorption_at_10_per_μm_eV": 2.05, "direct_absorption_at_589_nm_per_μm": 11, "efficiency_of_an_ideal_solar_cell_0.5_μm_thick_by_direct_absorption_percent": 28.3}, "ground_state": {"method": "r²SCAN+rVV10", "program": "dft", "energy_above_hull_meV_per_atom": 46, "magnetic_order": "none"}, "notes_on_the_results": {"notes": ["Every transition is moved up by 0.33 eV, which makes the least direct gap 1.60 eV, as in HSE06. The band gap in HSE06 is 1.54 eV, and without phonons nothing is absorbed between the two.", "The transition across r²SCAN+rVV10's least direct gap, at a point near k = (0.96, 0, 0), is allowed: its Kane energy 2|p|²/m is 1.14 eV, as a mean over polarisations. Another strong transition lies only 0.03 eV higher, and isn't counted.", "Up to 9 eV, the mean ε₂, smoothed by 0.1 eV, has peaks of 4.5 at 2.5 eV, 7.6 at 4.4 eV and 5.5 at 5.7 eV.", "Light of 589 nm lies above the direct gap, so the index there is the real part of a complex one, which we haven't tested and which can change fast with the wavelength. The index doesn't rise from 656 nm to 486, where it is 2.96 and 2.42, so it has no Abbe number.", "Sunlight (AM1.5G) offers 27.7 mA/cm² above the band gap of 1.54 eV, of which a film 500 nm thick on a mirror, with no reflection at its front, absorbs 24.9 by direct transitions. With only the radiative loss of a perfect absorber with that gap, a film's efficiency would be 28.3%.", "Spin–orbit coupling, which is left out, narrows the least direct gap by 0.23 eV, and may move the onsets by as much."]}, "run_times": {"this_property": ["HSE06 single point with band energies (14 atoms, 32 k-points, bands at 2 k-points): 61 s on 16 vCPUs (AMD EPYC).", "r²SCAN+rVV10 single point with independent-particle optics (14 atoms, 32 k-points, 141 bands, k·p interpolation between the k-points): 63 s on 4 vCPUs (AMD EPYC).", "r²SCAN+rVV10 single point with independent-particle optics (14 atoms, 32 k-points, 1 k-point for the optics, 23 empty bands): 31 s on 4 vCPUs (Intel Xeon).", "Together these used 23 vCPU-minutes."]}}